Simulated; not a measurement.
{"series": "A free film of a compound in the phase body-centred tetragonal (P4₂/mnm) with (100) faces, 7 layers of cations thick, at its crystal's own lattice, bare", "what_changes": "the compound", "about": "These values are gathered from the members' own records, and the series may have further members that aren't given here. A pair of members is compared in the methods that have both. The methods disagree on it if two put it in opposite orders, each by more than any stated margin, and it's otherwise too close to tell if one is within that margin. Signs are counted likewise. A percentage is null where the mean size is within the margin. Agreement between methods doesn't show that they're right.", "quantities": [{"quantity": "the mean surface energy of its two faces, in J/m²", "methods_and_checks": ["Single points, in VASP unless another code is named, on r²SCAN+rVV10 structures that the learned potential PET-MAD searched, at 0 K with static nuclei. One-shot HSE06 is HSE06's energy and levels on r²SCAN+rVV10's orbitals, without self-consistency. r²SCAN+rVV10's bare surface energies, as means over Wulff shapes, against 17 measured on oxides, nearly all by calorimetry on powders: 28% off on average (our mark is 25%), and 7 are too large in size; the changes between them are 79% off (mark 50%), and 37 of 49 go the right way. This missed our marks. The measurements disagree too: monoclinic ZrO2 has 3.45 J/m² by its heat of solution (Radha et al., 2009), and 1.93 by that of adsorbing water (Drazin and Castro, 2015). r²SCAN+rVV10's shifts of the outer atoms, against 18 from diffraction on TiO2, Al2O3, MgO and ZnO: 64% off on average (our mark is 40%), and 12 are too large in size; 16 of 18 have the right sign. This missed our marks. A search with twice the effort, from another seed, found a lower form, by over 0.02 J/m², in 0 of 40 bare films that keep their phase. The largest gain was 0.00 J/m², or 0% of their mean surface energy. The records give the forms so found, but a film with no such start may have missed as much."], "members": [{"member": "AlN", "r²SCAN+rVV10": 1.938, "r²SCAN": 1.761, "PBEsol": 1.697, "LDA": 1.779, "one-shot HSE06": 1.67}, {"member": "GaN", "r²SCAN+rVV10": 1.49, "r²SCAN": 1.296, "PBEsol": 1.211, "LDA": 1.324, "one-shot HSE06": 1.202}], "agreement": {"margin": 0.02, "all methods": {"on_each_member's_sign": {"agree": 2, "disagree": 0}, "on_each_pair's_order": {"agree": 1, "disagree": 0}}, "r²SCAN against r²SCAN+rVV10": {"on_each_member's_sign": {"agree": 2, "disagree": 0}, "on_each_pair's_order": {"agree": 1, "disagree": 0}, "mean_difference": -0.185, "mean_absolute_difference_as_percent_of_the_mean_size": 10.8, "mean_absolute_difference_in_changes_between_members_as_percent_of_their_mean_size": 3.8}, "PBEsol against r²SCAN+rVV10": {"on_each_member's_sign": {"agree": 2, "disagree": 0}, "on_each_pair's_order": {"agree": 1, "disagree": 0}, "mean_difference": -0.26, "mean_absolute_difference_as_percent_of_the_mean_size": 15.2, "mean_absolute_difference_in_changes_between_members_as_percent_of_their_mean_size": 8.5}, "LDA against r²SCAN+rVV10": {"on_each_member's_sign": {"agree": 2, "disagree": 0}, "on_each_pair's_order": {"agree": 1, "disagree": 0}, "mean_difference": -0.162, "mean_absolute_difference_as_percent_of_the_mean_size": 9.5, "mean_absolute_difference_in_changes_between_members_as_percent_of_their_mean_size": 1.6}, "one-shot HSE06 against r²SCAN+rVV10": {"on_each_member's_sign": {"agree": 2, "disagree": 0}, "on_each_pair's_order": {"agree": 1, "disagree": 0}, "mean_difference": -0.278, "mean_absolute_difference_as_percent_of_the_mean_size": 16.2, "mean_absolute_difference_in_changes_between_members_as_percent_of_their_mean_size": 4.5}}}, {"quantity": "the film's energy over the compound's usual crystal, in meV per cation", "methods_and_checks": ["Single points, in VASP unless another code is named, on r²SCAN+rVV10 structures that the learned potential PET-MAD searched, at 0 K with static nuclei. One-shot HSE06 is HSE06's energy and levels on r²SCAN+rVV10's orbitals, without self-consistency. r²SCAN+rVV10's bare surface energies, as means over Wulff shapes, against 17 measured on oxides, nearly all by calorimetry on powders: 28% off on average (our mark is 25%), and 7 are too large in size; the changes between them are 79% off (mark 50%), and 37 of 49 go the right way. This missed our marks. The measurements disagree too: monoclinic ZrO2 has 3.45 J/m² by its heat of solution (Radha et al., 2009), and 1.93 by that of adsorbing water (Drazin and Castro, 2015). r²SCAN+rVV10's shifts of the outer atoms, against 18 from diffraction on TiO2, Al2O3, MgO and ZnO: 64% off on average (our mark is 40%), and 12 are too large in size; 16 of 18 have the right sign. This missed our marks. A search with twice the effort, from another seed, found a lower form, by over 0.02 J/m², in 0 of 40 bare films that keep their phase. The largest gain was 0.00 J/m², or 0% of their mean surface energy. The records give the forms so found, but a film with no such start may have missed as much."], "members": [{"member": "AlN", "r²SCAN+rVV10": 353.8, "r²SCAN": 320.1, "PBEsol": 324.0, "LDA": 340.3, "one-shot HSE06": 309.8}, {"member": "GaN", "r²SCAN+rVV10": 357.6, "r²SCAN": 314.3, "PBEsol": 302.3, "LDA": 330.8, "one-shot HSE06": 290.8}], "agreement": {"margin": 3.0, "all methods": {"on_each_member's_sign": {"agree": 2, "disagree": 0}, "on_each_pair's_order": {"agree": 0, "disagree": 1}}, "r²SCAN against r²SCAN+rVV10": {"on_each_member's_sign": {"agree": 2, "disagree": 0}, "on_each_pair's_order": {"agree": 0, "disagree": 1}, "mean_difference": -38.5, "mean_absolute_difference_as_percent_of_the_mean_size": 10.8, "mean_absolute_difference_in_changes_between_members_as_percent_of_their_mean_size": 252.6}, "PBEsol against r²SCAN+rVV10": {"on_each_member's_sign": {"agree": 2, "disagree": 0}, "on_each_pair's_order": {"agree": 0, "disagree": 1}, "mean_difference": -42.6, "mean_absolute_difference_as_percent_of_the_mean_size": 12.0, "mean_absolute_difference_in_changes_between_members_as_percent_of_their_mean_size": 671.1}, "LDA against r²SCAN+rVV10": {"on_each_member's_sign": {"agree": 2, "disagree": 0}, "on_each_pair's_order": {"agree": 0, "disagree": 1}, "mean_difference": -20.2, "mean_absolute_difference_as_percent_of_the_mean_size": 5.7, "mean_absolute_difference_in_changes_between_members_as_percent_of_their_mean_size": 350.0}, "one-shot HSE06 against r²SCAN+rVV10": {"on_each_member's_sign": {"agree": 2, "disagree": 0}, "on_each_pair's_order": {"agree": 0, "disagree": 1}, "mean_difference": -55.4, "mean_absolute_difference_as_percent_of_the_mean_size": 15.6, "mean_absolute_difference_in_changes_between_members_as_percent_of_their_mean_size": 600.0}}}, {"quantity": "the film's gap, in eV", "methods_and_checks": ["Single points, in VASP unless another code is named, on r²SCAN+rVV10 structures that the learned potential PET-MAD searched, at 0 K with static nuclei. One-shot HSE06 is HSE06's energy and levels on r²SCAN+rVV10's orbitals, without self-consistency. The crystals' ionisation energies in HSE06, one-shot or self-consistent, against 9 from photoemission on oxides and GaN: 7% off on average (our mark is 10%), and 3 are too large in size; the changes between them are 71% off (mark 50%), and 24 of 27 go the right way. This missed our marks. A search with twice the effort, from another seed, found a lower form, by over 0.02 J/m², in 0 of 40 bare films that keep their phase. The largest gain was 0.00 J/m², or 0% of their mean surface energy. The records give the forms so found, but a film with no such start may have missed as much. One-shot gaps are wider than self-consistent ones by 10% in TiO2, 32% in CeO2, and within 5% of them in our other compounds that had both."], "members": [{"member": "AlN", "r²SCAN+rVV10": 3.77, "one-shot HSE06": 4.46}, {"member": "GaN", "r²SCAN+rVV10": 2.24, "one-shot HSE06": 3.1}], "agreement": {"margin": 0.05, "one-shot HSE06 against r²SCAN+rVV10": {"on_each_member's_sign": {"agree": 2, "disagree": 0}, "on_each_pair's_order": {"agree": 1, "disagree": 0}, "mean_difference": 0.775, "mean_absolute_difference_as_percent_of_the_mean_size": 25.8, "mean_absolute_difference_in_changes_between_members_as_percent_of_their_mean_size": 11.1}}}, {"quantity": "the crystal's ionisation energy through the film's faces, as their mean, in eV", "methods_and_checks": ["Single points, in VASP unless another code is named, on r²SCAN+rVV10 structures that the learned potential PET-MAD searched, at 0 K with static nuclei. One-shot HSE06 is HSE06's energy and levels on r²SCAN+rVV10's orbitals, without self-consistency. The crystals' ionisation energies in HSE06, one-shot or self-consistent, against 9 from photoemission on oxides and GaN: 7% off on average (our mark is 10%), and 3 are too large in size; the changes between them are 71% off (mark 50%), and 24 of 27 go the right way. This missed our marks. A search with twice the effort, from another seed, found a lower form, by over 0.02 J/m², in 0 of 40 bare films that keep their phase. The largest gain was 0.00 J/m², or 0% of their mean surface energy. The records give the forms so found, but a film with no such start may have missed as much. One-shot gaps are wider than self-consistent ones by 10% in TiO2, 32% in CeO2, and within 5% of them in our other compounds that had both."], "members": [{"member": "AlN", "r²SCAN+rVV10": 6.21, "one-shot HSE06": 6.78}, {"member": "GaN", "r²SCAN+rVV10": 5.94, "one-shot HSE06": 6.48}], "agreement": {"margin": 0.05, "one-shot HSE06 against r²SCAN+rVV10": {"on_each_member's_sign": {"agree": 2, "disagree": 0}, "on_each_pair's_order": {"agree": 1, "disagree": 0}, "mean_difference": 0.555, "mean_absolute_difference_as_percent_of_the_mean_size": 9.1, "mean_absolute_difference_in_changes_between_members_as_percent_of_their_mean_size": 11.1}}}, {"quantity": "the mean surface stress, in N/m", "methods_and_checks": ["Single points, in VASP unless another code is named, on r²SCAN+rVV10 structures that the learned potential PET-MAD searched, at 0 K with static nuclei. One-shot HSE06 is HSE06's energy and levels on r²SCAN+rVV10's orbitals, without self-consistency. It hasn't been checked against measurements. A search with twice the effort, from another seed, found a lower form, by over 0.02 J/m², in 0 of 40 bare films that keep their phase. The largest gain was 0.00 J/m², or 0% of their mean surface energy. The records give the forms so found, but a film with no such start may have missed as much."], "members": [{"member": "AlN", "r²SCAN+rVV10": -2.86}, {"member": "GaN", "r²SCAN+rVV10": -1.43}]}]}